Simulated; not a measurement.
{"formula": "Sr2GaSnN", "space_group": "P2_1/m", "property": "optical response and colour of a metal", "method": {"name": "r²SCAN+rVV10", "program": "dft", "known_error": "In our tests on 21 metals, its reflectance near 633 nm missed the measured one by 4 percentage points in the median, but by 19 to 28 in copper, TiN and AuAl₂, and in an earlier test by 38 in VN."}, "notes": ["The spectrum is that of independent particles, without local fields or spin–orbit coupling. The free electrons' damping isn't calculated, but taken as 0.1 eV. The transitions between bands are smeared by 0.1 eV, and their lifetimes, which would smooth peaks and dips, are left out.", "A reflectance is a flat surface's at normal incidence, and the colour is that of its mirror reflection in daylight. They and ε are means over polarisations. The film is free-standing and has that mean ε, and the sunlight is AM1.5G. The sphere is far smaller than the wavelength, and a value for a range is a mean over photon energy. The dip is the lowest clear local minimum from 390 to 750 nm, and its place is only rough."], "caution": "Some of these results are doubtful; see the notes after them.", "values": {"unscreened_plasma_energy_of_free_electrons_eV": null, "polarisation_of_plasmon_and_onset": "none, as they are those of the mean ε", "lowest_plasmon_eV": null, "interband_onset_eV": 0.97, "reflectance_percent": {"450 nm": 42, "550 nm": 39, "633 nm": 36, "650 nm": 36}, "permittivity_at_633_nm": {"ε1": 8.6, "ε2": 8.9}, "dip_in_reflectance": {"wavelength_nm": 620, "reflectance_percent": 36}, "interband_ε2": {"0.5 eV": 0.01, "0.75 eV": 0.06, "1 eV": 1.7, "1.25 eV": 11, "1.5 eV": 14, "2 eV": 8.9, "3 eV": 10, "5 eV": 6.9}, "colour_CIELAB": {"L*": 68, "a*": -3, "b*": -4, "C*": 5}, "sunlight_absorbed_by_an_opaque_piece_percent": 61, "daylight_through_a_10_nm_film_percent": 37, "width_of_hyperbolic_range_eV": 0.0, "absorption_of_a_small_sphere_in_water_um2_per_um3": {"400 to 700 nm": 13, "700 to 1350 nm": 3.3}, "mean_interband_ε2_from_800_to_2500_nm": 5.8}, "structure": {"cell": {"a": 7.07, "b": 4.231, "c": 8.929, "beta": 108.89}, "sites": [["Sr", "2e", 0.1923, 0.25, 0.3707], ["Sr", "2e", 0.1966, 0.25, 0.9676], ["Ga", "2e", 0.5484, 0.25, 0.7615], ["Sn", "2e", 0.6799, 0.25, 0.2998], ["N", "2e", 0.8281, 0.25, 0.8333]], "relaxed_in": "r²SCAN+rVV10", "starting_structure": "a calculated one, made by putting other elements into a structure from the Materials Project or the Crystallography Open Database and relaxing it with the learned potential PET-OMat"}, "ground_state": {"method": "r²SCAN+rVV10", "program": "dft", "energy_above_hull_meV_per_atom": 0, "magnetic_order": "none"}, "notes_on_the_results": {"notes": ["In this method it is a semimetal, whose few free carriers depend on how the Fermi level is smeared. Their plasma energy comes out about 0.7 eV (1.1 along b, 0.5 at 42° from c and 0.3 at 24° from a), which is too rough to count as a value, and the plasmon gets none either.", "Up to 8 eV, the mean ε₂ of the transitions between bands has local peaks of 16 at 1.4 eV, 12 at 2.4 eV and 8.2 at 4.5 eV. It first reaches 1 at 0.97 eV.", "At 633 nm, by axis, ε is 5.9 + 15i along b, 9.3 + 4.5i at 25° from c and 11 + 7.2i at 44° from a. Depending on the polarisation, the reflectance runs from 29 to 44%, a contrast of 16 points by the unrounded values.", "The absorption of a small sphere of it in water has no strong, clear peak between 0.5 and 5 eV, but rises to 55 μm² per μm³ by 5 eV. The sphere's plasmon needs ε₁ near −3.5 and a small ε₂.", "From 4.58 eV to 6.25 eV, ε₁ is negative for one polarisation and positive for another, and that is the widest of several such stretches. But to count as hyperbolic it has to be larger in size than ε₂ in both, and no such range is 0.05 eV wide. Within that stretch it comes nearest at 5.24 eV, where ε is −4.1 + 7.4i nearly perpendicular to the bc plane and 2.7 + 4.6i at 3° from c.", "The remaining notes are on the crystal's structure and ground state.", "The ground state's bands, in r²SCAN+rVV10, touch or overlap only slightly, and that functional can close a real gap."]}, "run_times": {"this_property": ["r²SCAN+rVV10 single point with independent-particle optics (10 atoms, 240 k-points, 90 empty bands): 25 min on 16 vCPUs (AMD EPYC)."]}}